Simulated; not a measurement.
{"formula": "C4H4Br2O4", "space_group": "P2_1/c", "property": "relaxed structure and formation energy", "method": {"name": "r²SCAN+rVV10", "program": "dft", "known_error": "On molecular and organic crystals with hydrogen in our tests, none with a Hubbard U, it put 14 formation energies 0.1 eV per atom below their measured enthalpies, and made volumes 5% too small, on average. Its competing phases and elements may have used any of our builds. Put on one zero, their energies agreed within 0.13 meV per atom in nine of ten, but about one magnetic run in fifty ended in another state."}, "notes": ["The hull is built from a list of measured and predicted phases of these elements, in the same method. Most of those were relaxed by a learned potential and then loosely by DFT, which in a few left the potential's cell as it was.", "The formation energy leaves out zero-point energy, which matters with so much hydrogen.", "The cohesive energy is relative to free atoms, and not to free molecules.", "An organic compound can lie far above the hull and still keep, since its bonds change only over high barriers.", "The groups are judged by their atoms' distances, and leave out bonds to metals.", "A label such as C1 counts that element's sites, in the structure's order.", "The formation energy is relative to graphite, H₂ molecules, O₂ molecules and solid Br₂.", "In a crystal of molecules, the gap in r²SCAN+rVV10 was typically 35 to 45% narrower than by G₀W₀ in our tests."], "structure": {"cell": {"a": 12.589, "b": 5.967, "c": 10.054, "beta": 112.01}, "sites": [["C", "4e", 0.1407, 0.1344, 0.3138], ["C", "4e", 0.1473, 0.6308, 0.5792], ["C", "4e", 0.252, 0.0256, 0.323], ["C", "4e", 0.2543, 0.5108, 0.6755], ["H", "4e", 0.0429, 0.168, 0.4186], ["H", "4e", 0.0559, 0.6811, 0.3818], ["H", "4e", 0.2652, 0.1444, 0.1252], ["H", "4e", 0.2661, 0.6281, 0.8855], ["O", "4e", 0.0806, 0.2396, 0.2078], ["O", "4e", 0.0868, 0.734, 0.6287], ["O", "4e", 0.1182, 0.0997, 0.429], ["O", "4e", 0.129, 0.607, 0.4431], ["Br", "4e", 0.3747, 0.2298, 0.4343], ["Br", "4e", 0.3841, 0.701, 0.6858]], "relaxed_in": "r²SCAN+rVV10", "before_relaxation": {"source": "a measured one from the Crystallography Open Database", "space_group": "P2_1/c", "cell": {"a": 12.725, "b": 6.167, "c": 10.228, "beta": 111.98}, "sites": [["C", "4e", 0.1415, 0.1347, 0.3116], ["C", "4e", 0.15, 0.632, 0.583], ["C", "4e", 0.2521, 0.0281, 0.3219], ["C", "4e", 0.2551, 0.5097, 0.6764], ["H", "4e", 0.0562, 0.1602, 0.4147], ["H", "4e", 0.0743, 0.6803, 0.3994], ["H", "4e", 0.2596, 0.1327, 0.132], ["H", "4e", 0.2609, 0.6134, 0.8726], ["O", "4e", 0.0819, 0.2357, 0.207], ["O", "4e", 0.0902, 0.7309, 0.6308], ["O", "4e", 0.1182, 0.1008, 0.4248], ["O", "4e", 0.1328, 0.6111, 0.448], ["Br", "4e", 0.3735, 0.2243, 0.4305], ["Br", "4e", 0.3853, 0.6892, 0.6887]]}}, "values": {"formation_energy_eV_per_atom": -0.645, "energy_above_hull_meV_per_atom": 145, "cohesive_energy_eV_per_atom": 4.54, "band_gap_eV": 3.92, "gap_is_direct": false, "least_direct_gap_eV": 3.93, "density_g_per_cm3": 2.62, "volume_Å3_per_atom": 12.5, "magnetic_order": "none", "covalent_groups_of_non_metals_per_formula_unit": {"C4H4Br2O4": 1}, "dimensions_of_bonding": 0, "is_polar": false, "nearest_neighbours_Å": {"H–O": 1.0, "C–H": 1.09, "C–O": 1.22, "C–Br": 1.96}, "neighbours": {"C1 and C2": "2 O at 1.22 to 1.31 Å (126° apart) and 1 C at 1.51 Å", "C3 and C4": "1 H at 1.09 Å, 2 C at 1.51 Å (C–C–C 111°) and 1 Br at 1.96 Å", "H1 and H2": "1 O at 1.00 Å, facing 1 O at 1.63 to 1.65 Å (O–H···O 164 to 170°)", "H3 and H4": "1 C at 1.09 Å", "O1 and O2": "1 C at 1.22 Å", "O3 and O4": "1 H at 1.00 Å and 1 C at 1.31 Å", "Br1 and Br2": "1 C at 1.96 Å"}, "lowest_mixture_of_other_formulas": [{"formula": "(H3O)Br", "space_group": "R3m", "share_of_atoms": 0.476, "formation_energy_eV_per_atom": -0.827, "structure_is_from": "the Materials Project"}, {"formula": "CO2", "space_group": "Pa-3", "share_of_atoms": 0.286, "formation_energy_eV_per_atom": -1.384, "structure_is_from": "the Materials Project"}, {"formula": "C", "share_of_atoms": 0.191}, {"formula": "Br2", "share_of_atoms": 0.048}], "energy_above_that_mixture_meV_per_atom": 145}, "measured": ["Measured at 173 K: a = 12.725 Å, b = 6.167 Å, c = 10.228 Å and β = 111.98° (Bolte and Degen, Acta Crystallographica C, 2000; COD 2011377). The relaxed volume is 5.9% smaller. In the measured cell, the relaxed fractional coordinates put every atom but H within 0.08 Å of its measured place, and every H within 0.24 Å. A measured place of H is often rough, above all where it was found with X-rays, which hardly see H and put it too near the atom that it is bonded to.", "Measured: volume 13.29 Å³/atom (173 K, diffraction)."], "notes_on_the_results": {"notes": ["DFT reaches this structure both by itself and after a learned potential has taken the relaxation's first steps. No distortion of lower symmetry was looked for, except any that an order of spins or orbitals brings, so the crystal may be unstable against one.", "Its volume ends 6% smaller than in the measured structure from which it began. The calculation leaves out thermal and zero-point expansion.", "The strongest bonds, judged by their lengths, form separate C₄H₄O₄Br₂ groups, and the shortest contact between those is H–O at 1.63 Å. Between atoms other than H it is O–O at 2.62 Å.", "Another structure of this formula, a measured one (COD 2207889) in space group C2/c, lies 12 meV per atom below the crystal. That structure has a formation energy of −0.657 eV per atom and 12.1 Å³ per atom, and is listed with 28 atoms in its primitive cell. It is made of separate C₄H₄O₄Br₂ molecules with the same bonds as the crystal's. On its own mesh of k-points, that structure's gap is 4.0 eV in r²SCAN+rVV10.", "The relaxed crystal is itself among the listed phases, and the Materials Project or the COD lists a sample in its space group.", "No moments survive from a start with parallel spins.", "The band gap is indirect, from Γ to a point near k = (0.33, 0, −0.17). At their nearest, the two edges' k-points lie 0.17 Å⁻¹ apart. The least direct gap lies at Γ. Here k is in the reciprocal axes of the conventional cell."]}, "run_times": {"relaxation_and_ground_state": ["The learned potential PET-MAD, first guess at the structure, which DFT may not use (56 atoms): 30 s on 4 vCPUs (Intel Xeon).", "r²SCAN+rVV10 single point, 2 runs (56 atoms, 12 k-points, spin-polarised): 7 to 26 s each on 16 vCPUs.", "r²SCAN+rVV10 relaxation, 5 runs (56 atoms): from 6 s (12 k-points, 2 steps) to 22 s (12 k-points, 11 steps) on 16 vCPUs, summing to 74 s.", "r²SCAN+rVV10 single point with band energies, 2 runs (56 atoms, 12 k-points): 13 s (bands at 17 k-points) and 31 s (bands at 56 k-points) on 16 vCPUs (Intel Xeon).", "Together these used 42 vCPU-minutes."]}}